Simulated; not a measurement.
{"material": "amorphous Co₆₇P₁₈Ti₁₀B₅", "nominal_atomic_percent": {"B": 5.0, "Co": 67.0, "P": 18.0, "Ti": 10.0}, "how_its_cells_were_made": "The learned potential PET-OMat-S 1.0 cooled 4 melts of about 100 atoms (starting temperature 2600 to 2800 K) at 70 to 76 K/ps, with its pressure corrected to DFT's, to 45% of their starting temperature, and then to 300 K in a few ps. VASP, in r²SCAN at one k-point, with collinear spin from a ferromagnetic start, then relaxed each glass's atoms and volume at 0 K. So fast a quench leaves more disorder than a real glass has, and the composition may really crystallise or unmix.", "cell": "Number 4 of 4. One cell's values scatter about the glass's.", "atoms_in_the_cell": {"B": 5, "Co": 67, "P": 18, "Ti": 10}, "structure": {"method": "A learned potential's quench, relaxed in r²SCAN by VASP.", "cubic_cell_side_angstrom": 10.33, "positions_angstrom": {"B": [[0.05, 1.49, 7.3], [3.53, 7.19, 8.09], [9.19, 0.38, 1.98], [1.01, 2.57, 6.31], [4.56, 6.18, 1.77]], "Co": [[3.09, 0.48, 3.96], [6.37, 8.53, 4.85], [9.84, 5.4, 4.26], [9.42, 8.55, 1.19], [4.51, 8.13, 1.23], [1.36, 8.36, 4.84], [10.05, 9.58, 3.43], [0.42, 8.72, 9.32], [4.88, 9.48, 3.05], [4.0, 2.24, 0.2], [7.52, 5.58, 4.55], [8.37, 0.22, 0.16], [0.66, 0.01, 1.02], [10.03, 4.73, 1.67], [5.25, 7.68, 6.95], [2.77, 6.84, 6.22], [7.26, 1.43, 2.01], [3.87, 5.15, 7.64], [6.51, 1.87, 10.0], [9.35, 2.72, 6.17], [6.56, 5.36, 7.17], [2.83, 9.0, 7.86], [7.03, 8.33, 0.55], [2.78, 2.47, 2.55], [1.01, 3.34, 8.21], [9.39, 7.45, 7.49], [6.5, 0.59, 4.21], [3.97, 8.66, 5.17], [5.12, 3.43, 6.17], [3.63, 2.67, 7.95], [5.7, 10.24, 0.84], [9.07, 7.84, 4.92], [9.46, 6.52, 9.81], [2.52, 8.4, 10.33], [6.57, 3.13, 3.97], [6.0, 4.97, 2.57], [7.66, 3.92, 0.88], [6.11, 7.28, 2.78], [4.84, 8.47, 9.3], [3.84, 7.15, 3.55], [3.58, 6.25, 9.92], [9.56, 2.22, 1.33], [6.14, 6.13, 0.46], [2.78, 2.52, 5.51], [4.26, 0.47, 9.07], [5.44, 4.05, 9.37], [7.6, 3.28, 8.11], [8.54, 0.85, 7.83], [0.18, 1.07, 9.24], [3.27, 0.24, 1.29], [9.66, 4.13, 9.63], [1.96, 5.85, 4.08], [2.55, 6.54, 1.72], [0.23, 7.19, 2.94], [0.72, 0.9, 5.13], [1.1, 4.55, 6.07], [2.0, 1.04, 7.48], [7.5, 9.2, 6.89], [7.22, 7.31, 8.64], [4.94, 1.55, 2.51], [4.13, 3.97, 3.76], [8.68, 0.04, 5.33], [6.98, 1.59, 6.22], [8.84, 1.64, 3.71], [1.39, 5.11, 0.09], [3.79, 4.42, 1.22], [6.52, 10.0, 8.81]], "P": [[5.65, 3.18, 1.3], [3.2, 4.67, 5.64], [0.76, 7.22, 0.72], [7.38, 3.78, 5.89], [8.63, 2.21, 9.69], [4.73, 1.91, 4.62], [7.44, 7.1, 6.26], [1.19, 1.02, 2.86], [1.87, 4.52, 2.32], [5.34, 6.29, 8.73], [2.38, 9.95, 5.91], [2.12, 0.1, 9.55], [5.68, 2.0, 8.03], [2.99, 4.11, 9.4], [0.48, 6.69, 5.88], [8.62, 8.95, 9.05], [7.71, 5.21, 9.36], [8.54, 3.84, 3.04]], "Ti": [[1.34, 6.45, 8.36], [1.52, 2.55, 0.51], [5.26, 5.95, 5.1], [7.63, 9.28, 2.81], [2.15, 8.82, 2.56], [0.07, 9.44, 6.93], [8.28, 6.38, 2.09], [4.76, 0.27, 6.51], [9.18, 5.11, 7.14], [0.58, 3.24, 3.96]]}}, "density": {"method": "The volume that VASP's r²SCAN gave after the learned potential's quench.", "known_error": "Against 31 measured amorphous metals it was 3% high on average, and its root-mean-square error in a change was 9%.", "g_per_cm3": 7.59}}